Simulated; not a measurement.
{"step": "AlHI2* → AlI2* + H*", "face": "θ-CuAl₂(101)", "about": "Part of a network of reactions for the thermal atomic layer deposition of CuAl2 on itself. The slab was cut from the crystal at rev-vdW-DF2's lattice (a = 6.044, c = 4.870 Å), and is 6.3 Å thick, with its lowest 42% of atoms held and Al and Cu outermost. In rev-vdW-DF2 its surface energy is 20% above that of the lowest face that was tried, (001), at chemical potentials midway between those of the film's equilibria with its two neighbouring solids. In rev-vdW-DF2's tests of this slab with Cl, CO and an adatom, a finer k-mesh than the energies' moved an energy of adsorption by up to 0.03 eV (2.5%), a wider cell (where the site was the same) by 0.01 eV (1.1%), and more held layers by 0.11 eV (10.4%), where the percentages are of those energies' mean size. By rev-vdW-DF2's static energies this ending would take up more Al even at the film's Al-poor limit, so a lone fragment here binds to a face that would probably be partly covered. The film is taken to be this form of the crystal, though it may grow in another, or be amorphous.", "method": "Plane-wave PAW DFT in our DFT code. rev-vdW-DF2 made the structures and vibrations, from starts that learned potentials proposed, and r²SCAN+rVV10, optB88-vdW and RPBE are single points on those structures. optB88-vdW is close kin to rev-vdW-DF2, so their agreement shows little, and RPBE has no dispersion, so it binds large fragments too weakly. A star marks what is adsorbed. Each fragment is alone in its cell on a clean face, where a film that grows is crowded and rough. Energies are electronic, with no zero-point energy unless they say so. The slab is Al48Cu24, with its lowest 30 atoms held, in a cell of 1.41 nm² by 22.5 Å, with a dipole correction. Its k-mesh is 2×2 shifted for structures and 3×3 shifted for energies, which are extrapolated from a Gaussian smearing of 0.2 eV. Each energy had a search for lower electronic states. rev-vdW-DF2's also tested for a magnet, and the other methods have spin only where it found one. Wavenumbers are with the slab held still, so by the reduced mass the stretch of a bond to one of its atoms is too low, by up to about half where that atom is much the lighter. Reactants and products are each at their lowest found, and apart, from runs that aren't among those timed here. Free molecules and solids were relaxed in rev-vdW-DF2 too, in cells and meshes of their own, and each method has one cutoff for them and the slab. Atoms count as bonded within 1.22 times the sum of their covalent radii plus 0.1 Å, and hollows of different stacking aren't told apart.", "search": "The learned potential PET-MAD began 18 scans and 40 guesses with the bonds half made, and refined the lowest, which it also tried at 24 other places. Another learned potential climbed from 32 copies of the lowest tops. DFT tried 4 of the lowest paths, and a lower one may exist. Moves between sites and conformers are taken to be faster than the step. One calculator jumped between all these structures, which is the likely cause of any warning on its trajectory's energy.", "known_errors": ["Against 15 barriers of small molecules on Ru, Rh, Ir and NiAl, derived from measurements (three are those of functionals that match molecular beams, one of them RPBE), the mean absolute error was 0.41 eV (46% of the mean size) in rev-vdW-DF2, 0.50 (55%) in r²SCAN+rVV10, 0.35 (39%) in optB88-vdW and 0.16 (18%) in RPBE. On average rev-vdW-DF2 put the 7 from the gas 0.56 eV (77%) too low, the 5 splittings on the surface 0.29 eV (31%) too low and the 3 recombinations 0.28 eV (22%) too high. In rev-vdW-DF2, 29 differences between them of over 0.2 eV (0.87 on average) were 58% off, and 86% had the right sign. So rev-vdW-DF2 missed our pass mark (0.2 eV and 25%, with differences under 50% off and 85% right in sign). RPBE met it. Trends between faces are barely tested. No measured case had a halogen, a precursor or a large ligand, or was on Mo or a silicide.", "In all 26 whole reactions that were checked against tabulated enthalpies (of metal halides, carbonyls and RuO₄), all four methods put the way from the gaseous precursor to the film too far uphill, by a mean 1.6 to 1.9 eV a molecule (47% to 57% of the mean size). Their spread doesn't show this error, and how it's shared among the steps is unknown.", "A random 162 steps were searched again on PET-MAD alone, about three times as hard and from another seed. In rev-vdW-DF2 its top was over 0.1 eV lower (about 14% of a typical barrier) in 24, and that much higher in 11. Only 10 of the lower ones were converged saddles that lead to the products, and those were at most 0.5 eV lower.", "As a test of the program alone, VASP made r²SCAN+rVV10 single points on the same structures for 1099 steps of smaller fragments without spin. Its barriers differed from our DFT code's by a mean 0.004 eV (0.6% of their mean size), and by at most 0.03."], "outcome": "The top is a saddle that was converged on DFT's forces, with a negative curvature along its mode. DFT relaxations from its two sides gave the structures before and after it. Those could stop at 0.05 eV/Å, so either may be a shelf and no true minimum.", "top_above_the_reactants_eV": {"rev-vdW-DF2": 0.27, "r²SCAN+rVV10": 0.27, "optB88-vdW": 0.23, "RPBE": 0.17, "range": "0.10 eV, 43% of their mean size (0.04 eV without RPBE)"}, "top_above_the_free_molecule_eV": {"rev-vdW-DF2": -1.49, "r²SCAN+rVV10": -1.76, "optB88-vdW": -1.52, "RPBE": -0.7, "range": "1.06 eV, 78% of their mean size (0.27 eV without RPBE)", "signs": "agree"}, "reaction_energy_eV": {"rev-vdW-DF2": -0.09, "r²SCAN+rVV10": -0.15, "optB88-vdW": -0.07, "RPBE": -0.23, "range": "0.16 eV, 119% of their mean size (0.08 eV without RPBE)", "signs": "agree"}, "rates": {"about": "By transition-state theory, at kT/h over the highest in free energy of the top and the two sides, with no tunnelling, diffusion or count of equivalent paths. Where two fragments meet, a constant is per site, and is to be multiplied by both coverages. The adsorbate's atoms vibrate harmonically on a rigid slab, with imaginary modes and those under 50 cm⁻¹ raised to that, which understates the entropy of what is loosely bound.", "°C": [200, 300, 400], "forward": {"rev-vdW-DF2_zero_point_change_to_the_top_eV": -0.03, "rev-vdW-DF2_prefactor_over_the_top_at_300_°C_per_s": "3.6e+12", "log10_rate_constant_per_s": {"rev-vdW-DF2": [10.0, 10.4, 10.8], "r²SCAN+rVV10": [10.0, 10.5, 10.8], "optB88-vdW": [10.3, 10.7, 11.0], "RPBE": [11.0, 11.3, 11.5], "range": [1.0, 0.9, 0.7], "range_without_RPBE": [0.3, 0.3, 0.2]}}, "backward": {"rev-vdW-DF2_zero_point_change_to_the_top_eV": -0.03, "rev-vdW-DF2_prefactor_over_the_top_at_300_°C_per_s": "6.8e+12", "log10_rate_constant_per_s": {"rev-vdW-DF2": [9.4, 10.0, 10.5], "r²SCAN+rVV10": [8.7, 9.5, 10.0], "optB88-vdW": [9.9, 10.5, 10.9], "RPBE": [8.8, 9.5, 10.0], "range": [1.2, 1.0, 0.9], "range_without_RPBE": [1.2, 1.0, 0.9]}}, "from_the_gas": {"about": "Of an ideal gas that is trapped at every collision, and then either leaves or takes this step, on 15 sites a nm².", "collisions_per_site_and_s_at_10_Pa": [4800.0, 4400.0, 4000.0], "log10_chance_per_collision": {"rev-vdW-DF2": [0.0, 0.0, 0.0], "r²SCAN+rVV10": [0.0, 0.0, 0.0], "optB88-vdW": [0.0, 0.0, 0.0], "RPBE": [0.0, 0.0, -0.1], "range": [0.0, 0.0, 0.1], "range_without_RPBE": [0.0, 0.0, 0.0]}}}, "in_rev-vdW-DF2": {"apart": {"AlHI2*": "Al to 1 Cu; I to 1 Al (×2)", "AlI2*": "Al to 1 Al and 1 Cu; I to 1 Al", "H*": "H to 1 Al and 1 Cu"}, "along_the_path": {"before": {"eV_against_the_top_on_the_structures_mesh": -0.1, "parting_Al1–H2_Å": 1.84, "bonded": "Al to 1 Al and 1 Cu; H to 1 Al"}, "top": {"eV_against_the_top_on_the_structures_mesh": 0.0, "parting_Al1–H2_Å": 2.57, "bonded": "Al to 1 Al and 1 Cu; H to 1 Al"}, "after": {"eV_against_the_top_on_the_structures_mesh": -0.37, "parting_Al1–H2_Å": 4.42, "bonded": "Al to 1 Al and 1 Cu; H to 1 Al and 1 Cu; I to 1 Al"}}, "at_the_top": {"bonds_to_the_slab_Å": {"Al1–Cu(s)": [2.32], "Al1–Al(s)": [2.95], "H2–Al(s)": [1.63]}, "own_bonds_Å": {"Al1–I3": 2.54, "Al1–I4": 2.52}, "bader_charge_e": -0.3, "bader_charges_e": {"Al1": 1.78, "H2": -0.69, "I3": -0.69, "I4": -0.7}, "work_function_eV": {"clean": 4.6, "with_it": 4.99}, "d_band_centre_of_the_bonded_atoms_when_clean_eV": -3.3, "largest_move_of_a_slab_atom_Å": 0.12, "wavenumbers_cm-1": "216i 12 17 22 41 43 110 207 336 363 411 1657", "structure_Å": "Al1 0.00 0.00 1.88; H2 1.67 -1.92 1.49; I3 -1.70 -1.50 3.03; I4 1.61 1.29 3.33; Cu(s) -0.19 0.15 -0.43; Al(s) 1.43 -1.66 -0.10"}}, "notes": ["No barrier was sought between the gas and its adsorbed state."], "run_times": ["a search for a fragment's poses with the learned potential PET-MAD (76 atoms): 429 s on 16 vCPUs (Intel Xeon).", "a search for a step's saddles with the learned potential PET-MAD (76 atoms): 860 s on 16 vCPUs (AMD EPYC).", "rev-vdW-DF2 search for a saddle and its ends in our DFT code, with the learned potential PET-MAD choosing the steps, 2 runs (76 atoms): 260 to 611 s each on 16 vCPUs (AMD EPYC).", "rev-vdW-DF2 relaxation of a slab in our DFT code (72 atoms): 53 s on 16 vCPUs (Intel Xeon).", "rev-vdW-DF2 single point on a slab in our DFT code, with a search for lower electronic states, 3 runs (72 to 76 atoms): 18 to 276 s each on 16 vCPUs (AMD EPYC, Intel Xeon).", "r²SCAN+rVV10 single point on a slab in our DFT code, with a search for lower electronic states, 2 runs (72 to 76 atoms): 152 to 198 s each on 16 vCPUs (Intel Xeon).", "optB88-vdW single point on a slab in our DFT code, with a search for lower electronic states, 2 runs (72 to 76 atoms): 28 to 29 s each on 16 vCPUs (AMD EPYC).", "RPBE single point on a slab in our DFT code, with a search for lower electronic states, 2 runs (72 to 76 atoms): 21 to 34 s each on 16 vCPUs (AMD EPYC).", "searches for saddles and their ends with a learned potential, and not DFT (76 atoms): 5 s on one shared H100.", "rev-vdW-DF2 force constants of an adsorbate by finite differences in our DFT code (76 atoms): 276 s on 16 vCPUs (AMD EPYC)."]}